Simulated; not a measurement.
{"formula": "Sc(NH3)Br3", "space_group": "P-1", "property": "surface energy and band edges", "of": {"face": "(1 0 1)", "termination": "H, with H at 0.18 Å and Br at 0.42 Å beneath it as cut"}, "method": {"name": "r²SCAN+rVV10 on a slab, with HSE06 for the band edges that are marked so", "program": "dft", "known_error": "In our tests on ten faces, ionisation energies were on average 0.4 eV off in HSE06 and 0.8 in r²SCAN, and up to 1.1 and 1.7 too low (MgO), and seven faces' affinities 0.3 and 0.4 eV off on average, and up to 0.9 and 1.2; the surface energy is untested."}, "notes": ["Layers, chains or molecules can stay where the learned potential left them, with forces under the limit, so the outer atoms' moves are unsure.", "The cut breaks only long contacts, 2.0 H–Br (2.49 Å) per nm², for the two new faces together.", "The slab is bare and stoichiometric. A learned potential (PET-OMat) chose its cut and starting positions, from which r²SCAN+rVV10 relaxed it, with its middle held. A reconstruction may have been missed.", "The remaining notes are on the crystal's structure and ground state.", "The gap in r²SCAN+rVV10 is typically 20 to 30% too narrow, by our tests."], "structure": {"cell": {"a": 7.326, "b": 9.465, "c": 9.513, "alpha": 73.16, "beta": 77.44, "gamma": 79.06}, "sites": [["Sc", "2i", 0.0772, 0.1958, 0.4417], ["Sc", "2i", 0.4002, 0.3083, 0.0535], ["N", "2i", 0.2627, 0.2912, 0.5396], ["N", "2i", 0.3142, 0.794, 0.0412], ["H", "2i", 0.2057, 0.7702, 0.0044], ["H", "2i", 0.2331, 0.2671, 0.6535], ["H", "2i", 0.2498, 0.405, 0.5028], ["H", "2i", 0.2863, 0.7586, 0.1551], ["H", "2i", 0.3012, 0.9078, 0.0158], ["H", "2i", 0.4026, 0.254, 0.5135], ["Br", "2i", 0.0853, 0.4276, 0.2049], ["Br", "2i", 0.0973, 0.9586, 0.6728], ["Br", "2i", 0.2295, 0.6797, 0.4334], ["Br", "2i", 0.2245, 0.1845, 0.928], ["Br", "2i", 0.4051, 0.0799, 0.2937], ["Br", "2i", 0.4108, 0.5487, 0.8262]], "relaxed_in": "r²SCAN+rVV10", "starting_structure": "a measured one from the Crystallography Open Database", "slab": {"atoms": 96, "thickness_A": 18.3, "surface_cell": {"a": 9.47, "b": 10.67, "gamma": 82.6}}}, "values": {"surface_energy_J_per_m2": 0.13, "ionisation_energy_eV": 6.87, "electron_affinity_eV": 3.52, "ionisation_energy_hse06_eV": 7.32, "electron_affinity_hse06_eV": 3.02, "gap_at_face_eV": 3.35, "tensile_surface_stress_averaged_over_directions_N_per_m": 0.0, "outer_atoms_move_out_from_slab_middle_A": {"H": -0.01}}, "ground_state": {"method": "r²SCAN+rVV10", "program": "dft", "energy_above_hull_meV_per_atom": 0, "magnetic_order": "none"}, "run_times": {"this_property": ["The learned potential PET-OMat, first guess at the structure, which DFT may not use (32 atoms): 16 s on 4 vCPUs (AMD EPYC).", "The learned potential PET-OMat, screening and relaxations of candidate slabs, 3 runs (at most 128 atoms): from 4.3 min (1 face) to 17 min (13 faces) on 16 vCPUs (AMD EPYC), summing to 26 min.", "r²SCAN+rVV10 relaxation in a fixed cell, 8 runs (cell with vacuum): from 42 s (64 atoms, 6 k-points, 8 steps) to 2.4 min (96 atoms, 6 k-points, 20 steps) on 16 vCPUs (AMD EPYC), summing to 9.6 min.", "r²SCAN+rVV10 single point, 15 runs: from 8 s (32 atoms, 24 k-points) to 34 s (96 atoms, 6 k-points, cell with vacuum) on 16 vCPUs (AMD EPYC), summing to 5.1 min.", "r²SCAN+rVV10 single point with band energies, 5 runs: from 8 s (32 atoms, 12 k-points, bands at 1 k-point) to 64 s (96 atoms, 9 k-points, bands at 17 k-points, cell with vacuum) on 16 vCPUs (AMD EPYC), summing to 3.9 min.", "r²SCAN+rVV10 single point with band energies (32 atoms, 8 k-points, bands at 1 k-point): 14 s on 4 vCPUs (AMD EPYC).", "HSE06 single point with band energies (32 atoms, 8 k-points, bands at 2 k-points): 21 s on 16 vCPUs (Intel Xeon).", "HSE06 single point, 4 runs (64 atoms, 4 k-points, cell with vacuum): 68 to 95 s each on 16 vCPUs (AMD EPYC), summing to 5.2 min.", "Together these used 13 vCPU-hours.", "These runs were for 4 cuts of its faces together."]}}